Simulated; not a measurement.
{"formula": "Mn4NiAuN2", "space_group": "P-6m2", "property": "Bader charges", "method": {"name": "r²SCAN, with Bader's analysis of the density", "program": "our DFT code", "known_error": "In our tests on over 100 crystals, our DFT code's and VASP's mean charges of an element differed by 0.01 e in the median, and by about 0.3 e at most, in perchlorates, where our DFT code's match a calculation with all the electrons."}, "notes": ["Sites are numbered by element in the order of the structure's list, and are given only where an element's atoms differ by 0.05 e or more.", "A Bader charge is not an oxidation state: in a salt it's usually smaller, and in an alloy it also counts how the atoms share the space.", "Our own script averages the atoms' charges, and gives any maximum of the density on a bond between two like atoms of a non-metal or metalloid to those atoms.", "Electrons between the atoms, as in an electride, count as an atom's unless the density has a maximum there.", "The values leave out spin–orbit coupling.", "The remaining notes are on the crystal's structure and ground state.", "r²SCAN can give a metal moments that are too large, or that the real one lacks, and can choose the wrong order.", "r²SCAN's large moments on Mn made several metals' volumes over 5% too large in our tests."], "caution": "The crystal's structure or ground state is in some doubt; see the notes after the results.", "structure": {"cell": {"a": 2.907, "c": 12.966}, "sites": [["Mn", "2g", 0, 0, 0.3267], ["Mn", "2h", "1/3", "2/3", 0.1462], ["Ni", "1a", 0, 0, 0], ["Au", "1d", "1/3", "2/3", 0.5], ["N", "2i", "2/3", "1/3", 0.2397]], "relaxed_in": "r²SCAN", "starting_structure": "a calculated one from the Open Quantum Materials Database"}, "values": {"mean_charges_e": {"Mn": 1.08, "Ni": -0.52, "Au": -0.67, "N": -1.56}, "charges_of_unlike_sites_e": {"Mn1": 1.15, "Mn2": 1.0}, "mean_basin_volumes_Å3": {"Mn": 9.9, "Ni": 14.9, "Au": 20.0, "N": 10.2}}, "ground_state": {"method": "r²SCAN", "program": "our DFT code", "energy_above_hull_meV_per_atom": 97, "magnetic_order": "antiferromagnetic"}, "notes_on_the_results": {"notes": ["The remaining notes are on the crystal's structure and ground state.", "In its magnetic order, a distortion shifts atoms by up to 0.06 Å, which is averaged out in the structure that is given."]}, "run_times": {"this_property": ["Our DFT code, r²SCAN single point with Bader charges (16 atoms, 468 k-points, spin-polarised): 90 s on 16 vCPUs (Intel Xeon)."]}}